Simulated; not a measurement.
{"formula": "Hf6RuAl2", "space_group": "P-62m", "property": "Mössbauer parameters", "of": {"nucleus": "99Ru"}, "method": {"name": "r²SCAN", "program": "dft", "known_error": "In our tests its isomer shifts missed 11 measured ones by 0.06 mm/s on average, of a range of 1.9."}, "notes": ["The parameters are for atoms at rest. Velocities are for the γ ray of 89.4 keV. The coupling is eQVzz, for the excited level's tabulated quadrupole moment Q of +231 mb (Stone, IAEA, INDC(NDS)-0833, 2021).", "The isomer shift is against Ru metal, from the density at the nucleus by a straight line that is fitted to the measured shifts of 11 sites. Four of those are complex ions, which we calculated in salts of our own choice. We haven't compared this nucleus's calculated couplings with measured ones.", "Spin–orbit coupling is left out, which can move the gradients at and beside Hf. In our tests it moved some heavy elements' by next to nothing, and Bi's in Bi₂Se₃ by over half."], "structure": {"cell": {"a": 7.941, "c": 3.274}, "sites": [["Hf", "3f", 0.396, 0, 0], ["Hf", "3g", 0.7377, 0, 0.5], ["Ru", "1a", 0, 0, 0], ["Al", "2d", "1/3", "2/3", 0.5]], "relaxed_in": "r²SCAN", "starting_structure": "a calculated one from the Alexandria database"}, "values": {"sites": {"Ru": {"isomer_shift_mm_per_s": 0.16, "quadrupole_coupling_mm_per_s": 1.21, "Vzz_1e21_V_per_m2": 15.7, "asymmetry": 0, "Vzz_axis": "along c"}}}, "ground_state": {"method": "r²SCAN", "program": "dft", "energy_above_hull_meV_per_atom": 43, "magnetic_order": "none"}, "notes_on_the_results": {"notes": ["By Löwdin's projections, Ru's d orbitals hold 7.41 electrons, and dxy + dx²−y² − (dxz + dyz)/2 − dz² is +0.04, with z along the axis of Vzz. These counts move charge from anions to cations, so they compare only between sites with like neighbours, and to about 0.03 electron. A positive imbalance makes Vzz more positive, but uneven p orbitals, which aren't counted, often outweigh it."]}, "run_times": {"this_property": ["r²SCAN single point with electric field gradients (9 atoms, 3,025 k-points): 32 s on 16 vCPUs (AMD EPYC).", "r²SCAN single point with electric field gradients (9 atoms, 1,216 k-points): 51 s on 4 vCPUs (AMD EPYC).", "r²SCAN single point (9 atoms, 735 k-points): 66 s on 4 vCPUs (AMD EPYC).", "Together these used 16 vCPU-minutes."]}}